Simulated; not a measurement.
{"formula": "BaSrMg2", "space_group": "P4/mmm", "property": "optical response and colour of a metal", "method": {"name": "r²SCAN", "program": "dft", "known_error": "In our tests on 21 metals, its reflectance near 633 nm missed the measured one by 4 percentage points in the median, but by 19 to 28 in copper, TiN and AuAl₂, and in an earlier test by 38 in VN."}, "notes": ["The spectrum is that of independent particles, without local fields or spin–orbit coupling. The free electrons' damping isn't calculated, but taken as 0.1 eV. The transitions between bands are smeared by 0.1 eV, and their lifetimes, which would smooth peaks and dips, are left out.", "A reflectance is a flat surface's at normal incidence, and the colour is that of its mirror reflection in daylight. They and ε are means over polarisations. The film is free-standing and has that mean ε, and the sunlight is AM1.5G. The sphere is far smaller than the wavelength, and a value for a range is a mean over photon energy. The dip is the lowest clear local minimum from 390 to 750 nm, and its place is only rough.", "The lowest plasmon is taken as the first energy at which ε₁ rises through zero with an ε₂ under 2, or under 5 if that zero is sharp. The strongest peak of energy loss can lie far higher."], "caution": "The crystal's structure or ground state is in some doubt; see the notes after the results.", "structure": {"cell": {"a": 6.08, "c": 4.262}, "sites": [["Ba", "1a", 0, 0, 0], ["Sr", "1c", 0.5, 0.5, 0], ["Mg", "2e", 0, 0.5, 0.5]], "relaxed_in": "r²SCAN", "starting_structure": "a calculated one from the Alexandria database"}, "values": {"unscreened_plasma_energy_of_free_electrons_eV": 3.68, "least_unscreened_plasma_energy_over_polarisations_eV": 3.59, "polarisation_of_plasmon_and_onset": "none, as they are those of the mean ε", "lowest_plasmon_eV": 7.73, "interband_onset_eV": null, "reflectance_percent": {"450 nm": 53, "550 nm": 55, "633 nm": 49, "650 nm": 49}, "permittivity_at_633_nm": {"ε1": -2.6, "ε2": 11}, "dip_in_reflectance": {"wavelength_nm": 650, "reflectance_percent": 49}, "interband_ε2": {"0.5 eV": 64, "0.75 eV": 39, "1 eV": 19, "1.25 eV": 11, "1.5 eV": 9.6, "2 eV": 11, "3 eV": 6.2, "5 eV": 2.0}, "plasmonic_quality_−ε1/ε2_at_633_nm": 0.23, "colour_CIELAB": {"L*": 79, "a*": -4, "b*": 0, "C*": 4}, "sunlight_absorbed_by_an_opaque_piece_percent": 38, "daylight_through_a_10_nm_film_percent": 37, "width_of_hyperbolic_range_eV": 0.0, "absorption_of_a_small_sphere_in_water_um2_per_um3": {"400 to 700 nm": 31, "700 to 1350 nm": 9.9}, "mean_interband_ε2_from_800_to_2500_nm": 25}, "ground_state": {"method": "r²SCAN", "program": "dft", "energy_above_hull_meV_per_atom": 49, "magnetic_order": "none"}, "notes_on_the_results": {"notes": ["The free electrons' plasma energy is 3.68 eV (3.6 across c and 3.9 along c). With the transitions between bands, the lowest plasmon lies at 7.73 eV, where the mean ε₁ rises through zero and ε₂, with the free electrons' part, is 0.36. By axis, the lowest plasmons are: 7.72 eV across c and 7.76 eV along c.", "The mean ε₂ of the transitions between bands is already over 1 at 0.3 eV, the lowest energy that is looked at, so no onset is given. A clear window, in which it stays under 1 just above the plasmon, is looked for only where the plasmon lies under 5 eV.", "Between 0.5 and 5 eV, a small sphere of it in water absorbs with its most prominent peak at 4.36 eV, where its cross-section for each volume is 202 μm² per μm³ and ε is −2.8 + 1.9i. The sphere's plasmon needs ε₁ near −3.5 and a small ε₂.", "The remaining notes are on the crystal's structure and ground state.", "Another structure of this formula, one from Alexandria in space group Fm-3m, lies 10 meV per atom below the crystal."]}, "run_times": {"this_property": ["r²SCAN single point with independent-particle optics (4 atoms, 350 k-points, 175-point k-mesh for the optics, 73 bands, k·p interpolation between the k-points): 44 s on 4 vCPUs (Intel Xeon)."]}}